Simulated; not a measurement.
{"formula": "Ag2PO4", "space_group": "I4/mmm", "property": "plasma frequency and Fermi velocity", "method": {"name": "r²SCAN", "program": "The DFT code and BoltzTraP2 26.3.1", "known_error": "In our tests on 28 metals, its plasma frequencies missed the measured ones by 13% in the median and were mostly too high, most of all in the magnets Fe and FeSn, at 1.7 and 2.6 times the measured."}, "notes": ["BoltzTraP2 interpolated the bands from 102 irreducible k-points. The sums over the Fermi surface are at 300 K, without spin–orbit coupling. The plasma frequency is Drude's, unscreened. All electrons are taken to have one mean free path λ, which isn't calculated. Correlations that make electrons heavier are left out.", "These are the figures of the magnetic order that is given, and can change much with that order.", "The remaining notes are on the crystal's structure and ground state.", "Without a U, r²SCAN can turn an insulating oxide or halide with moments into a metal.", "r²SCAN can give a metal moments that are too large, or that the real one lacks, and can choose the wrong order."], "caution": "The crystal's structure or ground state is in some doubt; see the notes after the results.", "values": {"plasma_frequency_eV": 1.98, "rms_fermi_velocity_1e5_m_per_s": 2.57, "resistivity_times_mean_free_path_1e-16_ohm_m2": 34.6, "lowest_plasma_frequency_eV": 1.8, "highest_plasma_frequency_eV": 2.31, "resistivity_times_mean_free_path_along_best_axis_1e-16_ohm_m2": 24.8, "resistivity_times_mean_free_path_along_worst_axis_1e-16_ohm_m2": 43.1, "spin_polarisation_of_current_percent": -38}, "structure": {"cell": {"a": 7.297, "c": 8.998}, "sites": [["Ag", "8h", 0.2112, 0.2112, 0], ["P", "4d", 0, 0.5, 0.25], ["O", "16n", 0, 0.323, 0.1566]], "relaxed_in": "r²SCAN", "starting_structure": "a calculated one from the Alexandria database"}, "ground_state": {"method": "r²SCAN", "program": "dft", "energy_above_hull_meV_per_atom": 114, "magnetic_order": "ferromagnetic", "kind_of_order_is_decided_in_this_method": false}, "notes_on_the_results": {"notes": ["The plasma frequency is 1.80 eV in the ab plane and 2.31 along c, with a root mean square of 1.98.", "The resistivity times λ is 43.1 × 10⁻¹⁶ Ω m² in the ab plane and 24.8 along c, with a harmonic mean of 34.6.", "The mean plasma frequency is 1.10 eV for the majority spin and 1.65 eV for the minority spin, which add in squares. In these sums the two spins have 0.17 and 0.22 states per eV and atom, with root-mean-square velocities of 2.15 and 2.86 × 10⁵ m/s. With one relaxation time, the current's spin polarisation is 38%, in favour of the minority spin.", "The remaining notes are on the crystal's structure and ground state.", "The crystal lies 114 meV per atom above another structure of this formula, one built by analogy with a form of Ag₂SO₄, in space group Fddd.", "The magnetic order is undecided, since the lowest states are too close to rank with confidence."]}, "run_times": {"this_property": ["r²SCAN single point with band energies, 3 runs (14 atoms, 384 k-points, spin-polarised): from 24 s (bands at 40 k-points) to 51 s (bands at 320 k-points) on 16 vCPUs (Intel Xeon), summing to 1.8 min.", "BoltzTraP2, band interpolation and Boltzmann transport, 2 runs (14 atoms, 8 bands): 4 s (40 irreducible k-points) and 4 s (102 irreducible k-points) on 4 vCPUs (AMD EPYC).", "Together these used 29 vCPU-minutes."]}}